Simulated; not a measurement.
{"formula": "Sr8RhAu2", "space_group": "C2/m", "property": "electric field gradients and quadrupole couplings", "method": {"name": "r²SCAN", "program": "dft", "known_error": "These runs use's own PAW data, which differ from the ground state's."}, "notes": ["The gradients are for atoms at rest. Vzz is the tensor's principal value of largest size. A coupling is the size of eQVzz/h, for the isotope's tabulated quadrupole moment Q (Stone, IAEA, INDC(NDS)-0833, 2021). A site's number counts its element's sites in the structure's order.", "Spin–orbit coupling is left out, which can move the gradients at and beside Au. In our tests it moved some heavy elements' by next to nothing, and Bi's in Bi₂Se₃ by over half."], "caution": "Some of these results are doubtful; see the notes after them.", "structure": {"cell": {"a": 13.391, "b": 9.652, "c": 7.371, "beta": 107.78}, "sites": [["Sr", "4i", 0.133, 0, 0.7536], ["Sr", "4i", 0.4212, 0, 0.2295], ["Sr", "8j", 0.143, 0.2021, 0.2492], ["Rh", "2a", 0, 0, 0], ["Au", "4i", 0.3171, 0, 0.5604]], "relaxed_in": "r²SCAN", "starting_structure": "a calculated one from the Alexandria database"}, "values": {"sites": {"Sr1": {"Vzz_1e21_V_per_m2": -6.32, "asymmetry": 0.0, "isotope": "87Sr", "quadrupole_coupling_size_MHz": 46.6, "highest_NQR_line_MHz": 7.77}, "Sr2": {"Vzz_1e21_V_per_m2": 3.26, "asymmetry": 0.86, "isotope": "87Sr", "quadrupole_coupling_size_MHz": 24.0, "highest_NQR_line_MHz": 3.75}, "Sr3": {"Vzz_1e21_V_per_m2": 4.37, "asymmetry": 0.93, "isotope": "87Sr", "quadrupole_coupling_size_MHz": 32.2, "highest_NQR_line_MHz": 4.97}, "Rh": {"Vzz_1e21_V_per_m2": -2.69, "asymmetry": 0.46}, "Au": {"Vzz_1e21_V_per_m2": -12.0, "asymmetry": 0.24, "Vzz_axis": "at 69° to its shortest bond (to Sr)", "isotope": "197Au", "quadrupole_coupling_size_MHz": 158, "highest_NQR_line_MHz": 79.9}}}, "ground_state": {"method": "r²SCAN", "program": "dft", "energy_above_hull_meV_per_atom": 9, "magnetic_order": "none"}, "notes_on_the_results": {"notes": ["By Löwdin's projections in the DFT code, Au's d orbitals hold 9.69 electrons, and dxy + dx²−y² − (dxz + dyz)/2 − dz² is −0.01, with z along the axis of Vzz. These counts move charge from anions to cations, so they compare only between sites with like neighbours, and to about 0.03 electron. A positive imbalance makes Vzz more positive, but uneven p orbitals, which aren't counted, often outweigh it.", "The gradient at Au is less sure than the known error says. Those of linear gold(I) were 11 to 38% too small, and those of square-planar gold(III) up to 1.9 mm/s off, most of all where the measured one is near zero.", "At Sr1, Sr2, Sr3 and Rh, a coarser mesh of k-points may change the gradient by up to a quarter, or by 0.04 × 10²¹ V/m² where it is small.", "Where the asymmetry is near 1, Vzz's sign and axis say little."]}, "run_times": {"this_property": ["r²SCAN single point with electric field gradients (11 atoms, 441 k-points): 3.1 min on 4 vCPUs (Intel Xeon).", "r²SCAN single point with electric field gradients on a coarser k-mesh as a check (11 atoms, 196 k-points): 40 s on 4 vCPUs (Intel Xeon).", "r²SCAN single point (11 atoms, 196 k-points): 27 s on 16 vCPUs (Intel Xeon).", "Together these used 22 vCPU-minutes."]}}